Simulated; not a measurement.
{"series": "Loss of allyl from M(allyl)Me2 as a radical, in the gas", "what_changes": "the central atom, M", "about": "These values are gathered from the members' own records, and the series may have further members that aren't given here. A pair of members is compared in the methods that have both. The methods disagree on it if two put it in opposite orders, each by more than any stated margin, and it's otherwise too close to tell if one is within that margin. Signs are counted likewise. A percentage is null where the mean size is within the margin. Agreement between methods doesn't show that they're right.", "quantities": [{"quantity": "the reaction's enthalpy at 298 K, in kJ/mol", "methods_and_checks": ["Single points, in Gaussian bases, on PBE0-D3(BJ) structures, with shared vibrational and spin–orbit terms. CCSD(T) is in a triple-zeta basis, with MP2's correction to quadruple zeta. A member may never have been made. The check that follows covers only the members that are marked as within it. On 36 measured main-group bond enthalpies (nearly all to H, halogens or alkyls, and none of them to Ga or In), ωB97M-V is off by a mean of 10 kJ/mol (3.1%), and passes the marks that were set beforehand."], "members": [{"member": "B(allyl)Me2", "note": "The DFT code warned of allyl in CCSD(T) (reference not lowest), so that method's value is less sure.", "ωB97M-V": 370.7, "PBE0-D3(BJ)": 348.2, "r²SCAN-D4": 324.8, "ωB97M(2)": 371.3, "CCSD(T)": 363.7}, {"member": "Al(allyl)Me2", "note": "The DFT code warned of allyl in CCSD(T) (reference not lowest), so that method's value is less sure.", "ωB97M-V": 298.2, "PBE0-D3(BJ)": 275.4, "r²SCAN-D4": 265.5, "ωB97M(2)": 293.5, "CCSD(T)": 285.5}, {"member": "Ga(allyl)Me2", "note": "The DFT code warned of allyl in CCSD(T) (reference not lowest), so that method's value is less sure.", "ωB97M-V": 250.3, "PBE0-D3(BJ)": 239.4, "r²SCAN-D4": 225.3, "ωB97M(2)": 257.8, "CCSD(T)": 256.9}, {"member": "In(allyl)Me2", "note": "The DFT code warned of allyl in CCSD(T) (reference not lowest), so that method's value is less sure.", "ωB97M-V": 205.3, "PBE0-D3(BJ)": 192.2, "r²SCAN-D4": 175.9, "ωB97M(2)": 209.5, "CCSD(T)": 206.1}], "agreement": {"margin": 4.0, "all methods": {"on_each_member's_sign": {"agree": 4, "disagree": 0}, "on_each_pair's_order": {"agree": 6, "disagree": 0}}, "PBE0-D3(BJ) against ωB97M-V": {"on_each_member's_sign": {"agree": 4, "disagree": 0}, "on_each_pair's_order": {"agree": 6, "disagree": 0}, "mean_difference": -17.3, "mean_absolute_difference_as_percent_of_the_mean_size": 6.2, "mean_absolute_difference_in_changes_between_members_as_percent_of_their_mean_size": 8.3}, "r²SCAN-D4 against ωB97M-V": {"on_each_member's_sign": {"agree": 4, "disagree": 0}, "on_each_pair's_order": {"agree": 6, "disagree": 0}, "mean_difference": -33.2, "mean_absolute_difference_as_percent_of_the_mean_size": 11.8, "mean_absolute_difference_in_changes_between_members_as_percent_of_their_mean_size": 12.1}, "ωB97M(2) against ωB97M-V": {"on_each_member's_sign": {"agree": 4, "disagree": 0}, "on_each_pair's_order": {"agree": 6, "disagree": 0}, "mean_difference": 1.9, "mean_absolute_difference_as_percent_of_the_mean_size": 1.5, "mean_absolute_difference_in_changes_between_members_as_percent_of_their_mean_size": 7.4}, "CCSD(T) against ωB97M-V": {"on_each_member's_sign": {"agree": 4, "disagree": 0}, "on_each_pair's_order": {"agree": 6, "disagree": 0}, "mean_difference": -3.08, "mean_absolute_difference_as_percent_of_the_mean_size": 2.4, "mean_absolute_difference_in_changes_between_members_as_percent_of_their_mean_size": 12.1}}}]}